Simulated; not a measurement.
{"formula": "FeGaF6", "space_group": "R-3", "property": "electric field gradients and quadrupole couplings", "method": {"name": "r²SCAN+U (U = 2.5 eV on Fe)", "program": "dft", "known_error": "In our tests on 74 crystals, none a known magnet or with a U, 83 quadrupole couplings lay typically 10% from the measured ones, but small ones can be far off, and in four salts with nearly degenerate d orbitals Fe's Mössbauer splittings were mostly 1.6 to 3 times too large."}, "notes": ["The gradients are for atoms at rest. Vzz is the tensor's principal value of largest size. A coupling is the size of eQVzz/h, for the isotope's tabulated quadrupole moment Q (Stone, IAEA, INDC(NDS)-0833, 2021).", "The gradients are those of the magnetic state, whose order, uneven filling of the orbitals or slight distortion can give a site a gradient or an asymmetry that the structure's symmetry forbids. Where it makes a site's atoms differ, the largest is given. An NQR line leaves out the hyperfine field of that order, which would split it.", "The remaining notes are on the crystal's structure and ground state.", "In our tests on five chlorides and bromides, the gap in r²SCAN with a U was up to 1.5 eV too narrow. We have tested no fluoride, whose gap may be several eV too narrow.", "r²SCAN+U can choose the wrong magnetic order, or give one to a crystal that really has none."], "values": {"sites": {"Fe": {"Vzz_1e21_V_per_m2": -0.51, "asymmetry": 0.0}, "Ga": {"Vzz_1e21_V_per_m2": -0.37, "asymmetry": 0.02, "Vzz_axis": "along c", "isotope": "69Ga", "quadrupole_coupling_size_MHz": 1.54, "highest_NQR_line_MHz": 0.771}, "F": {"Vzz_1e21_V_per_m2": 12.8, "asymmetry": 0.21}}}, "structure": {"cell": {"a": 5.016, "c": 13.287}, "sites": [["Fe", "3a", 0, 0, 0], ["Ga", "3b", 0, 0, 0.5], ["F", "18f", 0.005, 0.3865, 0.2489]], "relaxed_in": "r²SCAN+U (U = 2.5 eV on Fe)", "starting_structure": "a calculated one from the Alexandria database"}, "ground_state": {"method": "r²SCAN+U", "program": "dft", "energy_above_hull_meV_per_atom": 7, "magnetic_order": "antiferromagnetic"}, "notes_on_the_results": {"notes": ["By Löwdin's projections, Ga's p orbital along the axis of Vzz holds 0.36 electrons, and the two across it 0.36 each on average. These counts move charge from anions to cations, so they compare only between sites with like neighbours, and to about 0.03 electron. In our tests an imbalance of under 0.2 electron followed the gradient poorly."]}, "run_times": {"this_property": ["r²SCAN+U single point with electric field gradients (16 atoms, 216 k-points, spin-polarised): 37 s on 16 vCPUs (AMD EPYC).", "r²SCAN+U single point (16 atoms, 216 k-points, spin-polarised): 39 s on 16 vCPUs (AMD EPYC).", "Together these used 20 vCPU-minutes."]}}